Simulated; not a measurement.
{"formula": "Sr2CoPdO6", "space_group": "P-1", "property": "Bader charges", "method": {"name": "r²SCAN+U (U = 2.3 eV on Co), with Bader's analysis of the density", "program": "our DFT code", "known_error": "In our tests on over 100 crystals, our DFT code's and VASP's mean charges of an element differed by 0.01 e in the median, and by about 0.3 e at most, in perchlorates, where our DFT code's match a calculation with all the electrons."}, "notes": ["A Bader charge is not an oxidation state: in a salt it's usually smaller, and in an alloy it also counts how the atoms share the space.", "Our own script averages the atoms' charges, and gives any maximum of the density on a bond between two like atoms of a non-metal or metalloid to those atoms.", "Electrons between the atoms, as in an electride, count as an atom's unless the density has a maximum there.", "The remaining notes are on the crystal's structure and ground state.", "r²SCAN+U can choose the wrong magnetic order, or give one to a crystal that really has none."], "caution": "The crystal's structure or ground state is in some doubt; see the notes after the results.", "values": {"mean_charges_e": {"Sr": 1.63, "Co": 1.75, "Pd": 1.56, "O": -1.1}, "mean_basin_volumes_Å3": {"Sr": 15.4, "Co": 7.2, "Pd": 10.3, "O": 11.9}}, "structure": {"cell": {"a": 5.457, "b": 5.6, "c": 5.49, "alpha": 59.4, "beta": 61.52, "gamma": 60.46}, "sites": [["Sr", "2i", 0.2528, 0.2464, 0.2492], ["Co", "1a", 0, 0, 0], ["Pd", "1h", 0.5, 0.5, 0.5], ["O", "2i", 0.1952, 0.3068, 0.7404], ["O", "2i", 0.2758, 0.7743, 0.7208], ["O", "2i", 0.2769, 0.7913, 0.2072]], "relaxed_in": "r²SCAN+U (U = 2.3 eV on Co)", "starting_structure": "a calculated one from the Alexandria database"}, "ground_state": {"method": "r²SCAN+U", "program": "our DFT code", "energy_above_hull_meV_per_atom": 71, "magnetic_order": "antiferromagnetic"}, "notes_on_the_results": {"notes": ["The remaining notes are on the crystal's structure and ground state.", "The crystal comes out as a metal with its U, which suits insulators: a U favours moments, and an order of charges or orbitals that would open a gap can be missed."]}, "run_times": {"this_property": ["Our DFT code, r²SCAN+U single point with Bader charges (20 atoms, 405 k-points, spin-polarised): 4.9 min on 16 vCPUs (AMD EPYC)."]}}